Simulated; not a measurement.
{"title": "Selective deposition: Hf(NMe₂)₄ [tetrakis(dimethylamido)hafnium] on a layer of the inhibitor IiPr [1,3-diisopropylimidazol-2-ylidene] on bare Cu(111)", "layer": {"each_molecule_binds_by": "IiPr → IiPr*", "molecules_in_the_full_cell": 2, "molecules_per_nm2": 1.3, "note": "The layer is taken as given here, whether or not it would form and last at a process's temperature."}, "notation": "A star marks what is bound to the surface, and an inhibitor's group is written as its formula in square brackets.", "series": [{"series": "Selective deposition: Hf(NMe₂)₄ [tetrakis(dimethylamido)hafnium] on a layer of IiPr [1,3-diisopropylimidazol-2-ylidene] on each surface", "what_changes": "the surface"}, {"series": "Selective deposition: each precursor on a layer of IiPr [1,3-diisopropylimidazol-2-ylidene] on bare Cu(111)", "what_changes": "the precursor"}, {"series": "Selective deposition: Hf(NMe₂)₄ [tetrakis(dimethylamido)hafnium] on a layer of each inhibitor on bare Cu(111)", "what_changes": "the inhibitor"}], "method": {"slab": "The slab was cut from the bulk crystal, with 4 atomic layers. The lowest 2 are held at the bulk's places. Its pattern was then repeated in a wider cell. Learned potentials proposed the layer's packing. For this record DFT relaxed all but the 54 held atoms of the slab's 162 (Cu₁₀₈C₁₈H₃₂N₄), in a periodic cell of 13.08 by 13.08 Å at 120° (1.48 nm²) that is 27.5 Å high. Those atoms and that height are the full layer's.", "dft": "Plane-wave PAW DFT, with a cutoff of 510 eV (around which the plane waves fade out), a 2×2 mesh of k-points shifted from Γ by 0.5 and 0.5 of a step, Gaussian smearing of 0.2 eV and a dipole correction. Each gas is one molecule in a box, at the same cutoff. Structures were converged on r²SCAN+rVV10's own forces, to 0.05 eV/Å, or at worst 0.1, unless a doubt says otherwise, by our optimiser, in which a learned potential only chooses the next point. Each energy is then a single point with a search for lower electronic states, magnetic ones included. The values in optB88-vdW and rev-vdW-DF2 are such single points on r²SCAN+rVV10's structures, and not those methods' own minima or saddles.", "search": "The structures were proposed by the potential PET-MAD (PET-MAD-S 1.6, learned from r²SCAN without spin), with D3(BJ) added. For binding, the whole precursor was dropped on the layer from up to 30 starts, and the lowest were briefly annealed with the layer. A reaction's own start counts as bound too, unless the potential's way in to it has a hump that would hinder it. A lower start behind such a hump is noted, or listed as a reaction if it binds by over 1.8 eV. Each search's energies count from the lowest, in DFT, of a few forms of the layer alone, among them any lower one that it had itself made. These reactions were searched, unless a note says otherwise: up to three sorts with the face itself, at the roomiest places that the layer leaves, and the likeliest of a few sorts of attack on the inhibitor. For each, the precursor was lowered into the layer from up to 30 starts, held with its bonds half made, and annealed. The lowest structures were climbed to saddles, or scanned along those bonds. Where the top was low, the precursor was also drawn back out by stages, to look for a higher point on its way in. DFT then converged the best path's top and its products, but didn't follow the path between them. A saddle has a negative curvature in DFT along the reacting bonds, and may have soft unstable motions besides. Where none was reached, the top is a structure that springs held, without the springs' energy, which can lie above or below the true saddle. Where the way in has a top too, the values are for the one whose free energy at 500 K is estimated to be higher, and each rate takes whichever is higher by its own method and temperature. A second learned potential also annealed some of the best structures, and its structure is used where DFT found that clearly lower. A lower pose or path, or another reaction altogether, may exist.", "states": "All of these are r²SCAN+rVV10's, unless a key names another method. An atom's number is its place in the cell, and a bonded neighbour is any atom within about 1.3 times the sum of the covalent radii, which at a saddle can be a mere contact. Energies count from the surface before the step, with any arriving gas far away. The dipole is the whole cell's, and is positive where its positive end is on top. The room above a site is the mean distance to the inhibitors' nearest heavy atom from points 1.5, 3 and 4.5 Å above it, each counted up to 6 Å. Positions are those of the precursor and the atoms that hold it, with the vacuum along +z.", "rates": "Rates are by transition-state theory, from each named method's energies on r²SCAN+rVV10's structures, with a value for each temperature. The spread is the range of the methods' logarithms. rev-vdW-DF2 and optB88-vdW are close kin, so their agreement shows little. Gases are ideal, with their translation, rigid rotation, symmetry number and spin. Estimated vibrations come from a rule of ours, which turns a gas's rigid motions into soft vibrations and is fitted to calculated ones, so their prefactors are only typical ones. On 919 calculated states, most of them outside that fit, it misses the free energy's thermal part by 12% on average (about 13-fold in a rate at 280 °C), and by far more with bulky ligands, so it's shifted to match a like calculated state where there is one. For a bulky precursor that is bonded or reacting on an insulator's layer, that shift instead comes from fits of ours to how tightly its structure is held, made on about 4,000 calculated states. With each face left out in turn, they miss those states' thermal part by 5% on average (about threefold in a rate at 250 °C). They're less sure in the most crowded states, and at a top that is no saddle. On a conductor's layer the same fits are used, and are less sure, since they were made on insulators. They're corrected there by half of their mean miss on the clean face, for that precursor or else for others. Every site is taken to cover 0.2 nm², to match the calculated one, to ignore its neighbours and to trap each molecule that strikes it while it's empty. Desorption follows from that by detailed balance. “At once” marks a constant over kT/h, about 10¹³ s⁻¹, where this theory fails and no spread is given. A reaction's rate is how fast an unreacted site is converted for good, if that were its only reaction. A product can fall back until its by-product leaves, or until a further step uses it up, which is assumed to take a second. Only the time that a site spends unreacted is counted, so a rate can exceed that step's. An H atom that splits off an arriving molecule on a metal is assumed not to return. The rate includes the wait for a molecule, so it can't exceed the collisions, and methods that all reach that limit may still differ on the barrier. Tunnelling, other conformers and a weakly bound molecule's free gliding are left out, so the spread isn't the whole error. These are single steps on an ideal face, and not rates of growth."}, "known_errors": ["This method's transition states missed our check against measurements: r²SCAN+rVV10 put 18 of 19, mostly of small molecules on silicon and metals, lower against the gas than experiments do, and was off by 0.38 eV on average (76% of their mean size, or 3.7 decades in a rate at 250 °C), and rev-vdW-DF2 by 0.30 eV (59%). A second check judged r²SCAN+rVV10's mean errors by pass marks that we fixed beforehand. Its measurements are mostly of small molecules, and its desorptions mostly of weakly bound ones, near 200 K. The 55 free-energy barriers to desorption from metals were 22% off, mostly too high, which passes, but is no better than guessing one value for all (rev-vdW-DF2 was 30% off, mostly too low, and misses). Without Au and Ag r²SCAN+rVV10's error is 32%, which would miss. The 31 on bare oxides and graphite were 18% off, which passes (rev-vdW-DF2 was 29% off, and misses). The 20 prefactors of desorption were 1.5 decades off, mostly too high, which only just passes, but is no better than guessing one value for all. The 16 free-energy barriers to a first reaction on metals were 26% off, mostly too low, which misses (rev-vdW-DF2 was 26% off, mostly too low, and misses). The 14 free-energy barriers to a layer's decomposition on metals were 51% off, mostly too high, which misses, and is no better than guessing one value for all (rev-vdW-DF2 was 50% off, and misses). The worst was four times too high, in a perfect layer that left its fragments no free site, and 3 more layers gave no value. The 10 chances that a precursor reacts at a collision were 4.2 decades off, too high in 8, which misses, and is no better than guessing one value for all (rev-vdW-DF2 was 4.0 decades off, too high in 8, and misses). About half of those references are our estimates from the dose that saturates a face, whereas the calculation is for its best site. The 12 chances that H₂ or CH₄ reacts at a collision with a metal were 1.6 decades off, too high in 12, which passes (rev-vdW-DF2 was 1.0 decades off, too high in 10, and passes). The 43 full layers' densities were 27% off, which misses. On metals the outcome was right for 42 of 43 molecules that react on heating, and 18 of 27 that leave whole, which misses. Another 5 of its slowest cases hadn't ended. No rate was checked for a precursor of Mo, Ru or Hf, on a native oxide, or for any precursor on a layer.", "The layer is one packing in a small periodic cell, on an ideal slab, and a missing molecule repeats in every cell. A real layer has a range of gaps, and boundaries and dirt, and can spread aside to make room. A co-reactant can also change it, as by hydrolysing a silane's remaining ligands. So these numbers don't say whether a real film grows. No barrier in a layer has been checked against a measurement.", "Forty cases on layers were searched again, from another seed and with twice the effort. In r²SCAN+rVV10, 76 bound states moved by 0.06 eV on average (5% of the binding), and three were lower by 0.2 to 0.9 eV. 126 reactions' tops moved by 0.15 eV (13% of their mean distance from the gas's level): 12 were lower by 0.2 to 1.3 eV, and 14 higher by 0.2 to 1.0. So the fastest rate at 250 °C moved over a hundredfold on 17 of 75 faces. Both searches share their potentials and their rules for sites, and can miss the same path.", "Outside the rates, energies are electronic ones, extrapolated to no smearing, with no zero-point, thermal or entropy terms and no spin–orbit coupling. They hold for this slab and coverage, and the slab's size wasn't varied for this case.", "These are calculated steps on ideal slabs, and no forecast of whether or where a film grows, even where the methods agree. A rule that we built on such steps called 22 of 50 published cases of selective deposition rightly (44%), where always saying “no selectivity” gets 25."], "on_the_full_layer": {"the_layer_alone": {"room_above_the_roomiest_site_Å": 3.7, "work_function_eV": 2.71, "dipole_e_Å": 1.85}, "binding": {"value": {"quantity": "adsorption energy of the whole precursor, which is negative where it binds", "eV": {"r²SCAN+rVV10": -0.92, "optB88-vdW": -1.14, "rev-vdW-DF2": -0.73}, "agreement": "The slab's 3 methods with dispersion agree on the sign, and span 0.41 eV, or 45% of r²SCAN+rVV10's value."}, "held_by": "no bond or hydrogen bond, going by distances", "shortest_distances_Å": {"its H to the face's Cu": 2.82}, "height_of_its_Hf_above_the_undisturbed_layer's_highest_heavy_atom_Å": 1.1, "bader_charge_of_the_bound_molecule_e": -0.05}, "reactions": [{"sort": "scission of one of its C–H bonds", "equation": "Hf(NMe₂)₄ → C₈H₂₃HfN₄* + H*, by C–H scission", "outcome": "DFT converged a saddle, which in the learned potential leads from the whole precursor to the products. On the way in between the inhibitors, the potential found no hump that lay above both its own top of the reaction and a level 1.1 eV under the gas.", "values": [{"quantity": "energy of the saddle, from the layer and the gas apart", "eV": {"r²SCAN+rVV10": 0.47, "optB88-vdW": 0.42, "rev-vdW-DF2": 0.73}, "agreement": "The slab's 3 methods with dispersion agree on the sign, and span 0.31 eV, or 66% of r²SCAN+rVV10's value."}, {"quantity": "barrier, from the bound precursor to the saddle", "eV": {"r²SCAN+rVV10": 1.39, "optB88-vdW": 1.56, "rev-vdW-DF2": 1.46}, "agreement": "The slab's 3 methods with dispersion span 0.17 eV, or 12% of r²SCAN+rVV10's value."}, {"quantity": "reaction energy with all the products on the surface, from the layer and the gas apart", "eV": {"r²SCAN+rVV10": 0.15, "optB88-vdW": 0.23, "rev-vdW-DF2": 0.57}, "agreement": "The slab's 3 methods with dispersion agree on the sign, and span 0.42 eV, or 280% of r²SCAN+rVV10's value."}], "states": [{"state": "the reaction's top", "energy_eV": 0.47, "lengths_Å": {"C164–H167": 2.03, "H167–Cu104": 1.73, "C164–Cu104": 2.83}, "height_of_its_Hf_above_the_undisturbed_layer's_highest_heavy_atom_Å": 0.8, "bonded_neighbours_Å": {"Cu104": "H167 1.73, 9 Cu at 2.47 to 2.57", "C164": "H169 1.09, H168 1.09, N165 1.34", "H167": "Cu104 1.73, Cu84 1.81"}, "bader_charges_e": {"Cu104": 0.07, "C164": 0.47, "H167": -0.26}, "work_function_eV": 2.24, "dipole_e_Å": 2.24}, {"state": "the products on the surface", "energy_eV": 0.15, "lengths_Å": {"C164–H167": 2.73, "H167–Cu104": 1.76, "C164–Cu104": 2.11}, "height_of_its_Hf_above_the_undisturbed_layer's_highest_heavy_atom_Å": 0.3, "bonded_neighbours_Å": {"Cu104": "H167 1.76, C164 2.11, 8 Cu at 2.49 to 2.81", "C164": "H168 1.10, H169 1.10, N165 1.44, Cu104 2.11, Hf163 2.82", "H167": "Cu82 1.68, Cu84 1.70, Cu104 1.76"}, "bader_charges_e": {"Cu104": 0.21, "C164": 0.15, "H167": -0.3}, "work_function_eV": 2.85, "dipole_e_Å": 1.73}], "positions_Å": {"the reaction's top": "Cu84 0.72 3.78 12.18; Cu104 0.70 6.28 12.18; Hf163 0.95 4.64 17.58; C164 1.11 5.81 14.94; N165 0.33 5.94 16.02; C166 -0.44 7.16 16.14; H167 0.16 5.09 13.30; H168 1.42 6.68 14.36; H169 1.75 4.93 14.85; H170 0.15 7.96 16.61; H171 -1.33 6.99 16.75; H172 -0.76 7.50 15.15; C173 3.23 2.85 18.34; N174 2.31 3.17 17.26; C175 2.62 2.40 16.08; H176 4.27 3.07 18.06; H177 3.00 3.42 19.24; H178 3.18 1.78 18.59; H179 1.96 2.63 15.24; H180 2.52 1.32 16.28; H181 3.65 2.57 15.74; C182 2.68 7.02 18.31; N183 1.81 5.98 18.84; C184 1.82 5.98 20.29; H185 2.67 7.02 17.22; H186 3.72 6.89 18.63; H187 2.36 8.02 18.65; H188 1.15 5.20 20.67; H189 2.83 5.79 20.69; H190 1.48 6.94 20.69; C191 -1.45 4.83 19.34; N192 -0.45 3.91 18.84; C193 -0.60 2.58 19.40; H194 -1.28 5.84 18.95; H195 -2.47 4.53 19.07; H196 -1.42 4.91 20.44; H197 0.18 1.93 19.01; H198 -0.53 2.60 20.50; H199 -1.57 2.14 19.14"}}, {"sort": "scission of its Hf–NMe₂ bond", "equation": "Hf(NMe₂)₄ → Hf(NMe₂)₃* + NMe₂*", "outcome": "DFT converged a saddle.", "doubts": ["Some of these results are doubtful; see the notes after them."], "values": [{"quantity": "energy of the saddle, from the layer and the gas apart", "eV": {"r²SCAN+rVV10": 1.49, "optB88-vdW": 1.71, "rev-vdW-DF2": 2.08}, "agreement": "The slab's 3 methods with dispersion agree on the sign, and span 0.59 eV, or 40% of r²SCAN+rVV10's value."}, {"quantity": "barrier, from the bound precursor to the saddle", "eV": {"r²SCAN+rVV10": 2.4, "optB88-vdW": 2.85, "rev-vdW-DF2": 2.81}, "agreement": "The slab's 3 methods with dispersion span 0.45 eV, or 19% of r²SCAN+rVV10's value."}, {"quantity": "reaction energy with all the products on the surface, from the layer and the gas apart", "eV": {"r²SCAN+rVV10": 0.62, "optB88-vdW": 0.9, "rev-vdW-DF2": 1.27}, "agreement": "The slab's 3 methods with dispersion agree on the sign, and span 0.65 eV, or 105% of r²SCAN+rVV10's value."}], "states": [{"state": "the reaction's top", "energy_eV": 1.49, "lengths_Å": {"Hf163–N165": 4.49, "Hf163–Cu100": 2.95, "N165–Cu104": 1.91}, "height_of_its_Hf_above_the_undisturbed_layer's_highest_heavy_atom_Å": -1.7, "bonded_neighbours_Å": {"Cu100": "9 Cu at 2.46 to 2.62, Hf163 2.95", "Cu104": "N165 1.91, 9 Cu at 2.50 to 2.60", "Hf163": "N183 2.00, N174 2.04, N192 2.06, C182 2.74, Cu100 2.95, Cu95 3.17", "N165": "C164 1.44, C166 1.44, Cu104 1.91"}, "bader_charges_e": {"Cu100": -0.31, "Cu104": 0.21, "Hf163": 2.23, "N165": -1.13}, "work_function_eV": 2.54, "dipole_e_Å": 1.98}, {"state": "the products on the surface", "energy_eV": 0.62, "lengths_Å": {"Hf163–N165": 4.87, "Hf163–Cu100": 2.87, "N165–Cu104": 2.02}, "height_of_its_Hf_above_the_undisturbed_layer's_highest_heavy_atom_Å": -1.8, "bonded_neighbours_Å": {"Cu100": "9 Cu at 2.47 to 2.60, Hf163 2.87", "Cu104": "N165 2.02, 9 Cu at 2.51 to 2.61", "Hf163": "N183 2.02, N174 2.04, N192 2.07, Cu100 2.87, Cu95 3.13, Cu99 3.20", "N165": "C166 1.45, C164 1.46, Cu85 2.02, Cu104 2.02"}, "bader_charges_e": {"Cu100": -0.32, "Cu104": 0.17, "Hf163": 2.24, "N165": -1.11}, "work_function_eV": 2.5, "dipole_e_Å": 2.02}], "notes_on_the_results": {"doubts": ["Its saddle wasn't followed down to the reactants and the products.", "The search moved inhibitors by up to 2.6 Å across the face, and the energies include that. No barrier to those moves was calculated, so the layer may block more than this shows."]}}], "not_searched": ["No attack on the inhibitor was searched, since none of the usual sorts suits it and this precursor."], "rates": {"celsius": [150, 250, 350], "gas_pressure_Pa": 10, "log10_collisions_with_a_site_per_second": [4.1, 4.1, 4.0], "the_whole_molecule": {"vibrations": "estimated", "entropy_of_adsorption_J_per_mol_K_at_250_C_and_1_bar": -215, "desorption": {"log10_prefactor_per_second_at_250_C": 19.1, "arrhenius_activation_energy_eV_at_250_C": {"r²SCAN+rVV10": 0.8, "optB88-vdW": 1.03}, "log10_rate_constant_per_second": {"r²SCAN+rVV10": [9.5, 11.4, 12.6], "rev-vdW-DF2": [11.8, "at once", "at once"], "optB88-vdW": [6.9, 9.2, 10.8], "spread": [4.9, null, null]}}, "log10_share_of_sites_taken_if_it_did_not_react": {"r²SCAN+rVV10": [-5.4, -7.3, -8.5], "rev-vdW-DF2": [-7.6, -9.1, -10.1], "optB88-vdW": [-2.7, -5.1, -6.7], "spread": [4.9, 4.0, 3.4]}}, "reactions": [{"equation": "Hf(NMe₂)₄ → C₈H₂₃HfN₄* + H*, by C–H scission", "note": "By r²SCAN+rVV10 at 150 °C its H could return within a second, so its rate holds only if that H is carried off.", "vibrations": "estimated", "over_its_transition_state_from_the_bound_molecule": {"log10_prefactor_per_second_at_250_C": 11.8, "arrhenius_activation_energy_eV_at_250_C": {"r²SCAN+rVV10": 1.25, "rev-vdW-DF2": 1.32, "optB88-vdW": 1.42}, "log10_rate_constant_per_second": {"r²SCAN+rVV10": [-3.0, -0.2, 1.8], "rev-vdW-DF2": [-3.9, -0.9, 1.2], "optB88-vdW": [-5.1, -1.8, 0.4], "spread": [2.1, 1.6, 1.4]}}, "log10_reverse_rate_constant_per_second": {"r²SCAN+rVV10": [9.6, 10.4, 11.0], "rev-vdW-DF2": [11.5, 12.0, 12.3], "optB88-vdW": [11.1, 11.7, 12.0], "spread": [1.9, 1.6, 1.3]}, "log10_chance_that_a_colliding_molecule_reacts_before_it_leaves": {"r²SCAN+rVV10": [-12.5, -11.5, -10.8], "rev-vdW-DF2": [-15.6, -14.1, -13.0], "optB88-vdW": [-11.9, -11.1, -10.5], "spread": [3.7, 3.0, 2.5]}, "log10_rate_per_site_per_second_if_it_were_the_only_reaction": {"r²SCAN+rVV10": [-8.4, -7.4, -6.8], "rev-vdW-DF2": [-11.5, -10.0, -8.9], "optB88-vdW": [-7.8, -7.0, -6.4], "spread": [3.7, 3.0, 2.5]}}, {"equation": "Hf(NMe₂)₄ → Hf(NMe₂)₃* + NMe₂*", "note": "By r²SCAN+rVV10 at 150 °C its product mostly falls back, so its rate rests on the assumed further step, and would be higher if that is quicker.", "vibrations": "estimated", "over_its_transition_state_from_the_bound_molecule": {"log10_prefactor_per_second_at_250_C": 7.6, "log10_rate_constant_per_second": {"r²SCAN+rVV10": [-20.3, -15.0, -11.3], "rev-vdW-DF2": [-25.1, -18.8, -14.6], "optB88-vdW": [-25.6, -19.3, -14.9], "spread": [5.3, 4.3, 3.6]}}, "log10_rate_per_site_per_second_if_it_were_the_only_reaction": {"r²SCAN+rVV10": [-27.5, -26.1, -25.1], "rev-vdW-DF2": [-35.3, -32.4, -30.5], "optB88-vdW": [-30.8, -28.8, -27.4], "spread": [7.8, 6.3, 5.4]}}]}}, "on_the_layer_with_one_molecule_missing": {"the_layer_alone": {"room_above_the_roomiest_site_Å": 5.2, "work_function_eV": 3.52, "dipole_e_Å": 1.18}, "binding": {"value": {"quantity": "adsorption energy of the whole precursor, which is negative where it binds", "eV": {"r²SCAN+rVV10": -1.65, "optB88-vdW": -1.35, "rev-vdW-DF2": -1.04}, "agreement": "The slab's 3 methods with dispersion agree on the sign, and span 0.61 eV, or 37% of r²SCAN+rVV10's value."}, "held_by": "bonding of its Hf to the face's Cu and bonding of its N to the face's Cu", "shortest_distances_Å": {"its N to the face's Cu": 2.06, "its Hf to the face's Cu": 2.84}, "height_of_its_Hf_above_the_undisturbed_layer's_highest_heavy_atom_Å": -1.9, "bader_charge_of_the_bound_molecule_e": 0.02}, "reactions": [{"sort": "scission of one of its C–H bonds", "equation": "Hf(NMe₂)₄ → C₈H₂₃HfN₄* + H*, by C–H scission", "outcome": "DFT converged a saddle. On the way in between the inhibitors, the potential found no hump that lay above both its own top of the reaction and a level 1.1 eV under the gas.", "doubts": ["Its product was made from a whole precursor that had reached the metal, by moving one H atom, and no path to that form was searched.", "Some of these results are doubtful; see the notes after them."], "values": [{"quantity": "energy of the saddle, from the layer and the gas apart", "eV": {"r²SCAN+rVV10": -0.8, "optB88-vdW": -0.58, "rev-vdW-DF2": -0.32}, "agreement": "The slab's 3 methods with dispersion agree on the sign, and span 0.48 eV, or 60% of r²SCAN+rVV10's value."}, {"quantity": "barrier, from the bound precursor to the saddle", "eV": {"r²SCAN+rVV10": 0.85, "optB88-vdW": 0.77, "rev-vdW-DF2": 0.72}, "agreement": "The slab's 3 methods with dispersion span 0.13 eV, or 15% of r²SCAN+rVV10's value."}, {"quantity": "reaction energy with all the products on the surface, from the layer and the gas apart", "eV": {"r²SCAN+rVV10": -1.37, "optB88-vdW": -0.78, "rev-vdW-DF2": -0.61}, "agreement": "The slab's 3 methods with dispersion agree on the sign, and span 0.76 eV, or 55% of r²SCAN+rVV10's value."}], "states": [{"state": "the reaction's top", "energy_eV": -0.8, "lengths_Å": {"C137–H140": 1.67, "H140–Cu95": 1.79, "C137–Cu95": 2.86}, "height_of_its_Hf_above_the_undisturbed_layer's_highest_heavy_atom_Å": -1.8, "bonded_neighbours_Å": {"Cu95": "H140 1.79, 9 Cu at 2.49 to 2.53", "C137": "H142 1.09, H141 1.09, N138 1.33", "H140": "Cu95 1.79, Cu100 1.85"}, "bader_charges_e": {"Cu95": 0.09, "C137": 0.56, "H140": -0.22}, "work_function_eV": 2.93, "dipole_e_Å": 1.66}, {"state": "the products on the surface", "energy_eV": -1.37, "lengths_Å": {"C137–H140": 3.79, "H140–Cu95": 5.34, "C137–Cu95": 2.29}, "height_of_its_Hf_above_the_undisturbed_layer's_highest_heavy_atom_Å": -2.0, "bonded_neighbours_Å": {"Cu95": "N138 2.06, C137 2.29, 9 Cu at 2.46 to 2.66, Hf136 3.16", "C137": "H141 1.10, H142 1.10, N138 1.42, Cu100 2.20, Cu95 2.29, Cu96 2.30", "H140": "Cu104 1.72, Cu101 1.73, Cu105 1.74"}, "bader_charges_e": {"Cu95": 0.18, "C137": 0.1, "H140": -0.32}, "work_function_eV": 3.06, "dipole_e_Å": 1.56}], "positions_Å": {"the reaction's top": "Cu89 -5.84 5.06 12.42; Cu95 -3.65 8.80 12.15; Cu100 -1.46 7.55 12.16; Cu108 -5.81 7.57 12.09; Hf136 -5.93 7.18 14.90; C137 -2.88 8.17 14.83; N138 -4.15 8.47 15.10; C139 -4.37 9.81 15.61; H140 -2.32 8.68 13.34; H141 -2.10 8.74 15.33; H142 -2.63 7.13 14.61; H143 -3.47 10.21 16.08; H144 -5.17 9.79 16.35; H145 -4.66 10.49 14.79; C146 -9.04 7.21 15.27; N147 -7.80 7.93 15.15; C148 -7.98 9.33 15.43; H149 -9.77 7.53 14.50; H150 -8.90 6.13 15.14; H151 -9.51 7.38 16.26; H152 -7.04 9.88 15.30; H153 -8.33 9.50 16.47; H154 -8.70 9.79 14.74; C155 -4.54 4.60 15.05; N156 -5.82 5.08 14.54; C157 -6.87 4.23 15.09; H158 -3.73 5.29 14.76; H159 -4.28 3.63 14.61; H160 -4.56 4.50 16.14; H161 -6.69 3.18 14.81; H162 -6.90 4.30 16.19; H163 -7.85 4.49 14.68; C164 -4.42 6.76 17.62; N165 -5.69 6.97 16.96; C166 -6.72 7.07 17.97; H167 -3.60 6.63 16.90; H168 -4.15 7.62 18.26; H169 -4.44 5.87 18.26; H170 -7.70 7.25 17.52; H171 -6.79 6.15 18.57; H172 -6.52 7.90 18.67"}, "notes_on_the_results": {"doubts": ["Its saddle wasn't followed down to the reactants and the products."]}}], "not_searched": ["No further reaction was searched, since in the learned potential the precursor reacts freely with the face itself."], "rates": {"celsius": [150, 250, 350], "gas_pressure_Pa": 10, "log10_collisions_with_a_site_per_second": [4.1, 4.1, 4.0], "the_whole_molecule": {"vibrations": "estimated", "entropy_of_adsorption_J_per_mol_K_at_250_C_and_1_bar": -307, "desorption": {"log10_prefactor_per_second_at_250_C": 23.9, "arrhenius_activation_energy_eV_at_250_C": {"r²SCAN+rVV10": 1.56, "optB88-vdW": 1.26}, "log10_rate_constant_per_second": {"r²SCAN+rVV10": [5.3, 8.9, 11.3], "rev-vdW-DF2": [12.5, "at once", "at once"], "optB88-vdW": [8.8, 11.7, "at once"], "spread": [7.2, null, null]}}, "log10_share_of_sites_taken_if_it_did_not_react": {"r²SCAN+rVV10": [-1.2, -4.8, -7.2], "rev-vdW-DF2": [-8.4, -10.6, -12.1], "optB88-vdW": [-4.7, -7.6, -9.6], "spread": [7.2, 5.8, 4.9]}}, "reactions": [{"equation": "Hf(NMe₂)₄ → C₈H₂₃HfN₄* + H*, by C–H scission", "note": "By r²SCAN+rVV10 at 150 °C its H could return within a second, so its rate holds only if that H is carried off.", "vibrations": "estimated", "over_its_transition_state_from_the_bound_molecule": {"log10_prefactor_per_second_at_250_C": 15.2, "arrhenius_activation_energy_eV_at_250_C": {"r²SCAN+rVV10": 0.78, "rev-vdW-DF2": 0.66, "optB88-vdW": 0.7}, "log10_rate_constant_per_second": {"r²SCAN+rVV10": [5.9, 7.6, 8.9], "rev-vdW-DF2": [7.4, 8.8, 9.9], "optB88-vdW": [6.8, 8.4, 9.5], "spread": [1.5, 1.2, 1.0]}}, "log10_reverse_rate_constant_per_second": {"r²SCAN+rVV10": [8.1, 9.4, 10.4], "rev-vdW-DF2": [11.4, 12.1, 12.6], "optB88-vdW": [12.5, 13.0, "at once"], "spread": [4.4, 3.6, null]}, "log10_chance_that_a_colliding_molecule_reacts_before_it_leaves": {"r²SCAN+rVV10": [-0.1, -1.3, -2.4], "rev-vdW-DF2": [-5.2, -5.9, -6.4], "optB88-vdW": [-2.2, -3.6, -4.4], "spread": [5.1, 4.6, 4.0]}, "log10_rate_per_site_per_second": {"r²SCAN+rVV10": [4.0, 2.8, 1.6], "rev-vdW-DF2": [-1.1, -1.8, -2.4], "optB88-vdW": [2.0, 0.5, -0.4], "spread": [5.1, 4.6, 4.0]}}]}}, "run_times": ["annealing of the layer with the learned potential PET-MAD and D3(BJ), 2 runs (135 to 162 atoms): 355 to 505 s each on 16 vCPUs (AMD EPYC, Intel Xeon).", "search for the precursor's poses on the layer with the learned potential PET-MAD and D3(BJ), 2 runs (172 to 199 atoms): 1,021 to 1,110 s each on 16 vCPUs (Intel Xeon).", "search for the precursor's reaction in the layer with the learned potential PET-MAD and D3(BJ), 3 runs (172 to 199 atoms): 2,967 to 5,343 s each on 16 vCPUs (Intel Xeon).", "r²SCAN+rVV10 relaxation of a molecule in the DFT code, with the learned potential PET-MAD choosing the steps (37 atoms): 169 s on 16 vCPUs (AMD EPYC).", "r²SCAN+rVV10 single point of a molecule in the DFT code, with a search for lower electronic states (37 atoms): 47 s on 16 vCPUs (AMD EPYC).", "r²SCAN+rVV10 relaxation, with the learned potential PET-MAD choosing the steps, 18 runs (135 to 199 atoms): 96 to 2,015 s each on 16 vCPUs (AMD EPYC, Intel Xeon).", "anneals by molecular dynamics, and relaxations with a learned potential, and not DFT, 9 runs (172 to 199 atoms): 156 to 209 s each on one shared H100.", "r²SCAN+rVV10 single point, with a search for lower electronic states, 11 runs (135 to 199 atoms): 1,148 to 5,467 s each on 16 vCPUs (AMD EPYC, Intel Xeon).", "r²SCAN+rVV10 search for a saddle in the DFT code, with the learned potential PET-MAD choosing the steps, 6 runs (172 to 199 atoms): 414 to 8,719 s each on 16 vCPUs (AMD EPYC, Intel Xeon).", "rev-vdW-DF2 single point, with a search for lower electronic states, 10 runs (135 to 199 atoms): 766 to 3,012 s each on 16 vCPUs (AMD EPYC, Intel Xeon).", "optB88-vdW single point, with a search for lower electronic states, 10 runs (135 to 199 atoms): 751 to 3,049 s each on 16 vCPUs (AMD EPYC, Intel Xeon).", "rev-vdW-DF2 single point of a molecule in the DFT code, with a search for lower electronic states (37 atoms): 23 s on 16 vCPUs (AMD EPYC).", "optB88-vdW single point of a molecule in the DFT code, with a search for lower electronic states (37 atoms): 24 s on 16 vCPUs (AMD EPYC)."]}